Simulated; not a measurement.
{"formula": "NdRuAsO", "space_group": "P4/nmm", "property": "Bader charges", "method": {"name": "r²SCAN, with Bader's analysis of the density", "program": "our DFT code", "known_error": "In our tests on ten compounds of lanthanides with 4f in the core, our DFT code's charge on the lanthanide was 0.03 to 0.08 e higher than VASP's, and no other element's differed by more."}, "notes": ["A Bader charge is not an oxidation state: in a salt it's usually smaller, and in an alloy it also counts how the atoms share the space.", "Our own script averages the atoms' charges, and gives any maximum of the density on a bond between two like atoms of a non-metal or metalloid to those atoms.", "Electrons between the atoms, as in an electride, count as an atom's unless the density has a maximum there.", "The remaining notes are on the crystal's structure and ground state.", "Nd is calculated as trivalent, with its 4f electrons held in the core, so their moment and levels are left out. Its PAW file is pslibrary's, regenerated with an added f projector that was set by agreement with VASP."], "structure": {"origin_choice": 2, "cell": {"a": 4.089, "c": 8.388}, "sites": [["Nd", "2c", 0.25, 0.25, 0.3624], ["Ru", "2a", 0.75, 0.25, 0], ["As", "2c", 0.25, 0.25, 0.8455], ["O", "2b", 0.75, 0.25, 0.5]], "relaxed_in": "r²SCAN", "starting_structure": "a calculated one from the Materials Project"}, "values": {"mean_charges_e": {"Nd": 2.07, "Ru": -0.22, "As": -0.46, "O": -1.39}, "mean_basin_volumes_Å3": {"Nd": 17.6, "Ru": 18.1, "As": 21.2, "O": 13.3}}, "ground_state": {"method": "r²SCAN", "program": "our DFT code", "energy_above_hull_meV_per_atom": 0, "magnetic_order_without_4f_moments": "none"}, "run_times": {"this_property": ["Our DFT code, r²SCAN single point with Bader charges (8 atoms, 576 k-points): 30 s on 4 vCPUs (AMD EPYC)."]}}